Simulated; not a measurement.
{"formula": "La5CoZn2", "space_group": "Pbam", "property": "Bader charges", "method": {"name": "r²SCAN, with Bader's analysis of the density", "program": "our DFT code", "known_error": "In our tests on over 100 crystals, our DFT code's and VASP's mean charges of an element differed by 0.01 e in the median, and by about 0.3 e at most, in perchlorates, where our DFT code's match a calculation with all the electrons."}, "notes": ["Sites are numbered by element in the order of the structure's list, and are given only where an element's atoms differ by 0.05 e or more.", "A Bader charge is not an oxidation state: in a salt it's usually smaller, and in an alloy it also counts how the atoms share the space.", "Our own script averages the atoms' charges, and gives any maximum of the density on a bond between two like atoms of a non-metal or metalloid to those atoms.", "Electrons between the atoms, as in an electride, count as an atom's unless the density has a maximum there.", "The remaining notes are on the crystal's structure and ground state.", "r²SCAN puts the magnetic metals Cr, Fe and Co too low in energy beside many of their compounds, so one that has been made can seem unstable, most of all where that element is among its competing phases."], "values": {"mean_charges_e": {"La": 0.94, "Co": -1.76, "Zn": -1.46}, "charges_of_unlike_sites_e": {"La1": 0.85, "La2": 0.9, "La3": 1.01}, "mean_basin_volumes_Å3": {"La": 28.0, "Co": 27.3, "Zn": 31.5}}, "structure": {"cell": {"a": 8.184, "b": 11.37, "c": 4.949}, "sites": [["La", "2a", 0, 0, 0], ["La", "4g", 0.1387, 0.3098, 0], ["La", "4h", 0.1761, 0.5896, 0.5], ["Co", "2c", 0, 0.5, 0], ["Zn", "4h", 0.0677, 0.8501, 0.5]], "relaxed_in": "r²SCAN", "starting_structure": "a calculated one from the Alexandria database"}, "ground_state": {"method": "r²SCAN", "program": "our DFT code", "energy_above_hull_meV_per_atom": 27, "magnetic_order": "none"}, "run_times": {"this_property": ["Our DFT code, r²SCAN single point with Bader charges (16 atoms, 180 k-points): 31 s on 16 vCPUs (AMD EPYC)."]}}